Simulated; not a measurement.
{"formula": "SrLaY2S4", "space_group": "P2/m", "property": "relaxed structure and formation energy", "method": {"name": "r²SCAN", "program": "dft", "known_error": "On compounds other than oxides and halides in our tests, it missed measured formation enthalpies by 0.06 eV per atom and volumes by 1.6% on average. Its competing phases and elements may have used any of our builds. Put on one zero, their energies agreed within 0.13 meV per atom in nine of ten, but about one magnetic run in fifty ended in another state."}, "notes": ["A learned potential took the relaxation's first steps, and DFT finished it. No distortion of lower symmetry was looked for, except any that an order of spins or orbitals brings, so the crystal may be unstable against one.", "The hull is built from a list of measured and predicted phases of these elements, in the same method. Most of those were relaxed by a learned potential and then loosely by DFT, which in a few left the potential's cell as it was.", "In our tests the cohesive energies of 22 transition metals missed by 0.4 eV per atom on average, and a compound carries its elements' errors in proportion.", "The states at the Fermi level are averaged over about 0.1 eV.", "A label such as Y1 counts that element's sites, in the structure's order.", "Our list of phases has no other structure of this formula, so none was compared."], "values": {"formation_energy_eV_per_atom": -2.333, "energy_above_hull_meV_per_atom": 26, "cohesive_energy_eV_per_atom": 5.56, "band_gap_eV": 0.0, "states_at_fermi_level_per_eV_per_atom": 0.41, "unenhanced_sommerfeld_coefficient_mJ_per_K2_per_mol_of_atoms": 0.97, "density_g_per_cm3": 4.71, "volume_Å3_per_atom": 23.47, "magnetic_order": "none", "dimensions_of_bonding": 3, "is_polar": false, "nearest_neighbours_Å": {"Y–S": 2.78, "Sr–S": 2.94, "La–S": 2.95}, "neighbours": {"Sr": "6 S at 2.94 Å [SrS₆ octahedron, angles 86 to 94°]", "La": "6 S at 2.95 Å [LaS₆ octahedron, angles 86 to 94°]", "Y1": "6 S (4 at 2.78 and 2 at 2.79 Å) [YS₆ octahedron]", "Y2": "6 S at 2.79 Å [YS₆ octahedron]", "S1": "3 Y (2 at 2.78 and 1 at 2.79 Å), 1 Sr at 2.94 Å and 2 La at 2.95 Å", "S2": "3 Y at 2.79 Å, 2 Sr at 2.94 Å and 1 La at 2.95 Å"}, "lowest_mixture_of_other_formulas": [{"formula": "LaY2S3", "space_group": "P-3m1", "share_of_atoms": 0.75, "formation_energy_eV_per_atom": -2.325, "structure_is_from": "OQMD"}, {"formula": "SrS", "space_group": "Fm-3m", "share_of_atoms": 0.25, "formation_energy_eV_per_atom": -2.464, "structure_is_from": "the Materials Project"}], "energy_above_that_mixture_meV_per_atom": 26}, "structure": {"cell": {"a": 7.002, "b": 4.021, "c": 7.058, "beta": 109.11}, "sites": [["Sr", "1a", 0, 0, 0], ["La", "1e", 0.5, 0.5, 0], ["Y", "1f", 0, 0.5, 0.5], ["Y", "1g", 0.5, 0, 0.5], ["S", "2m", 0.2425, 0, 0.7297], ["S", "2n", 0.2565, 0.5, 0.2703]], "relaxed_in": "r²SCAN", "before_relaxation": {"source": "a calculated one from the Alexandria database", "space_group": "P2/m", "cell": {"a": 7.019, "b": 4.021, "c": 7.063, "beta": 109}, "sites": [["Sr", "1a", 0, 0, 0], ["La", "1e", 0.5, 0.5, 0], ["Y", "1f", 0, 0.5, 0.5], ["Y", "1g", 0.5, 0, 0.5], ["S", "2m", 0.2433, 0, 0.7313], ["S", "2n", 0.257, 0.5, 0.2694]]}}, "notes_on_the_results": {"notes": ["Through its 6 S, Sr shares edges with 2 Sr, 4 La and 6 Y, and corners with 6 Y. Through its 6 S, La shares edges with 4 Sr, 2 La and 6 Y, and corners with 6 Y. Through its 6 S, Y1 shares edges with 4 Sr, 2 La and 6 Y, and corners with 6 La. Through its 6 S, Y2 shares edges with 2 Sr, 4 La and 6 Y, and corners with 6 Sr.", "The formation energy is relative to fcc Sr (ferromagnetic in r²SCAN, unlike the real metal; the moments lower that metal by about 8 meV per Sr atom), double hcp La, hcp Y (ferromagnetic in r²SCAN, unlike the real metal; the moments lower that metal by about 40 meV per Y atom) and orthorhombic S₈.", "No lower state came from starting with parallel spins."]}, "run_times": {"relaxation_and_ground_state": ["The learned potential PET-MAD, first guess at the structure, which DFT may not use (8 atoms): 10 s on 4 vCPUs (Intel Xeon).", "r²SCAN single point, 4 runs (8 atoms): from 16 s to 36 s (both of those: 168 k-points, spin-polarised, light settings) on 4 vCPUs (Intel Xeon), summing to 93 s.", "r²SCAN single point (8 atoms, 432 k-points): 8 s on 16 vCPUs (AMD EPYC).", "r²SCAN relaxation, 2 runs (8 atoms, 4 steps): 11 s (224 k-points) and 13 s (432 k-points) on 16 vCPUs (AMD EPYC).", "r²SCAN single point with band energies (8 atoms, 240 k-points, bands at 298 k-points): 11 s on 16 vCPUs (AMD EPYC).", "Together these used 18 vCPU-minutes."]}}